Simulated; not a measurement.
{"formula": "SiO2", "space_group": "P3_221", "property": "point defect", "of": {"defect": "interstitial B"}, "method": {"name": "HSE06 supercell at one k-point, with the atoms relaxed from where r²SCAN left them after a search in PBEsol, and corrected for its size", "program": "VASP 6.6.1, with our DFT code for the band gap and the permittivities, and pydefect 0.10.1 for the correction", "known_error": "This sort of defect wasn't checked systematically, but donors' levels deeper than 0.1 eV were 0.3 eV from measured ones on average, and anion vacancies' 0.5 eV; those tests had no relaxation in the hybrid. This method failed a later check on impurities of many sorts, though it would have passed without the cases in Ge. It missed 11 of 52 measured levels, and we allowed at most a fifth. With each missed one put at a band edge, it was off by 17% of the gap on average, and a guess of mid-gap by 24%. That leaves out 54 more, which it hadn't settled or hadn't been run for. Of the 33 in hosts other than Ge it missed 2, and was off by 9%, against that guess's 24%."}, "notes": ["Charges from +3 to −3 were calculated, in a supercell of 72 atoms whose images lie 9.8 Å apart. There, at one mean-value k-point, away from Γ, VASP relaxed 25 defect structures with PBEsol, and then, with r²SCAN, the best at each charge that the defect held. A relaxation stops, often at its first step in the second functional, once it is predicted to gain under 4 meV more in the first or 8 meV in the second, and that gain is counted. One that runs out of steps may have up to 50 meV left. The size correction (after Kumagai and Oba) uses a static permittivity of 4.4 to 4.6 by axis.", "Each charge's spin was chosen at a k-point that splits degenerate levels, and in PBEsol unless another came close there, so a higher one may be the true one. Only the nearest neighbours are listed, so longer bonds may be left out.", "The remaining notes are on the crystal's structure and ground state.", "The gap in r²SCAN is typically 20 to 30% too narrow, by our tests."], "caution": "Some of these results are doubtful; see the notes after them.", "values": {"stable_charges": null, "transition_levels": null}, "structure": {"cell": {"a": 4.923, "c": 5.418}, "sites": [["Si", "3a", 0.4693, 0, "2/3"], ["O", "6c", 0.1448, 0.7315, 0.5483]], "relaxed_in": "r²SCAN", "starting_structure": "a measured one from the Crystallography Open Database"}, "ground_state": {"method": "r²SCAN", "program": "our DFT code", "energy_above_hull_meV_per_atom": 0, "magnetic_order": "none"}, "notes_on_the_results": {"notes": ["The defect's levels aren't settled, since at a charge of 0 and −2 the whole cell rearranged. Started from the same rearrangement, the perfect supercell gains nothing that matters in PBEsol, so the rearrangement is the defect's own, and reaches too far for this cell. The study goes on without counting those runs of the defect, so none of the numbers below is settled.", "VASP then relaxed the perfect cell and nine of the defect's structures in HSE06, on the same lattice. The perfect cell's atoms moved by up to 0.02 Å, which gained 0.05 eV, and the defect's structures were given the same moves beforehand. The valence-band top is the perfect cell's highest level, moved by r²SCAN's step from its k-point to the true top. The gap of 7.81 eV is HSE06's by our DFT code on r²SCAN's structure, plus the 0.03 eV by which relaxing widened it at the cell's k-point.", "As the Fermi level rises through the gap, the defect's charge goes from +3 to 0, then −1. (+3/0) lies 3.60 eV above the valence-band top and 4.21 eV below the conduction-band bottom. It takes more than one electron at once (negative U), and there the charge +2 lies 0.49 eV higher and +1 lies 0.01 eV higher. (0/−1) lies 5.52 eV above the valence-band top and 2.29 eV below the conduction-band bottom.", "Counting from the valence-band top, the study from r²SCAN's energies, in HSE06's gap of 7.78 eV on r²SCAN's structure, has (+3/+1) at 3.52 eV; (+1/0) at 3.53 eV; (0/−1) at 5.63 eV.", "At a charge of +3, it has 4 O at 1.51 Å. At a charge of 0, with one unpaired electron and 62% of the atoms' spin on one B, it has 1 O at 1.32 Å, and 3 O atoms have moved 0.6 to 0.8 Å off their sites. At a charge of −1, it has 1 O at 1.38 Å, and 2 O atoms have moved 0.7 to 0.9 Å off their sites.", "The defect's own relaxation in HSE06 gained 0.01 eV at +3, 0.02 eV at +2, 0.01 eV at +1, 0.02 eV at 0, 0.02 eV at −1, 0.02 eV at −2 and 0.03 eV at −3.", "At a charge of +2 the defect can capture a hole from the valence-band top, which frees 4.09 eV. Its luminescence isn't settled, since its levels aren't, so these numbers are only for information. The atoms then move, by 4.3 amu^½ Å in mass-weighted distance, and give 2.92 eV to phonons, so the emission peaks at 1.17 eV. Of that relaxation, 0.33 eV is the correction for the cell's size, mostly for the ions' polarisation beyond it. The motion and its forces are only those within the cell. By the forces that set off that motion, the phonons' mean energy is 69 meV, and so the Huang–Rhys factor is 42. That makes the band 1.05 eV wide at half its height in the cold, and 1.13 eV at 300 K. The two states' parabolas cross 0.12 eV up, which is the classical barrier to capture without light. Any error in HSE06's gap passes into these energies. This capture is at the level (+3/+2), 4.09 eV above the valence-band top and 3.72 eV below the conduction-band bottom. That isn't among the levels above, since the state at a charge of +2 misses being stable by 0.49 eV where it comes nearest. In that state, with one unpaired electron and 50% of the atoms' spin on one Si, it has 4 O at 1.45 to 1.56 Å.", "At a charge of 0, −2 and −3 at least one starting structure didn't settle, or rearranged the whole cell, and is left out.", "These further numbers aren't settled. States at a charge of 0 and −2 aren't counted, since the whole cell rearranged before the hybrid's own relaxation. If they are counted, then by HSE06's own states, at +3, +2, +1, 0, −1, −2 and −3, (+3/0) lies 3.43 eV above the valence-band top, (0/−1) lies 1.80 eV below the conduction-band bottom and (−1/−2) lies 0.24 eV below the conduction-band bottom.", "No functional gave this defect settled charges or levels, so there are none to compare. The defect wasn't calculated in DD-RSH-CAM.", "Across a series of dopants between the atoms in this crystal, r²SCAN and HSE06 agree on the trend of the levels that both give as values. Among 7 dopants, 26 pairs of those levels have the same charges and lie at least 5% of the gap apart in some functional, and both put 26 of these pairs in the same order. That leaves out any level that one of them doesn't settle, on which they may agree less. On whether a dopant can turn positive, negative, both or neither anywhere in the gap, they agree for 8 of the 8 whose stable charges both give. DD-RSH-CAM has too few of those levels to be compared."]}, "run_times": {"this_property": ["Our DFT code, r²SCAN single point (9 atoms, 5×5×5 k-mesh): 3 s on 4 vCPUs (AMD EPYC).", "Our DFT code, HSE06 single point with band energies (9 atoms, 4×4×4 k-mesh, bands at 3 k-points): 11 s on 16 vCPUs (AMD EPYC).", "Our DFT code, r²SCAN single point with band energies (9 atoms, 180 k-points, bands at 4 k-points): 4 s on 4 vCPUs (AMD EPYC).", "Our DFT code, r²SCAN DFPT Γ-point phonons, permittivity and Born charges with their ground state (9 atoms, 5×5×5 k-mesh, further k-points of its own for the field's response): 11 s on 16 vCPUs (AMD EPYC).", "pydefect, finite-size charge corrections, 38 runs: 1 to 3 s each on 4 vCPUs, summing to 89 s.", "Its runs, timed or not, include those on the perfect crystal, and the semilocal search for the defect's structures."]}}